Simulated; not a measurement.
{"formula": "ScCoRuSi", "space_group": "F-43m", "property": "orbital make-up of the electronic states", "method": {"name": "r²SCAN, with Löwdin's projections of the states", "program": "our DFT code", "known_error": "In our tests on 61 crystals, our DFT code and VASP agreed within 0.05 eV on a centre and 1 point on a share nine times in ten, but another choice of orbitals often changes a share by 10 to 60% of itself, and typically moves a centre by 0.1 eV, or by 0.3 for an early metal's d and 0.7 for a metal's p."}, "notes": ["Our DFT code projects the states on free atoms' orbitals, made orthogonal by Löwdin's method, and our own script averages over energy, so counts and shares are approximate.", "A shell's centre is the mean energy of the middle 80% of its filled states, over all its element's atoms, and its marks are the means around their 10% and 90% points. Its count includes its share of the bonds, so a formally empty shell has one too.", "Energies are from the Fermi level, and states are counted down to −12 eV, or −17 for Sc 3d and Si 3p. A shell may have gaps between its marks, so its centre is a mean and needn't be a level. Weight in a distant band can pull a mark far out, and the centre too.", "Densities of states are of both spins, and are converged to about 5%, except beside narrow peaks and in dips. Those at the Fermi level are averaged over about 0.1 eV, so beside a steep edge they take in its tail.", "The rest of the states lies in shells that aren't named, such as most elements' outer s, or in no orbital, as between the atoms. Most metals' empty p shells aren't projected on, so their neighbours' counts and shares take in part of that weight.", "The d shell of Sc is wide enough to take in part of the neighbours' states, so its weight in the filled states and at the Fermi level can be too high.", "The remaining notes are on the crystal's structure and ground state.", "r²SCAN puts the magnetic metals Cr, Fe and Co too low in energy beside many of their compounds, so one that has been made can seem unstable, most of all where that element is among its competing phases."], "caution": "The crystal's structure or ground state is in some doubt; see the notes after the results.", "values": {"filled_shells": {"Sc 3d": {"electrons_per_atom": 2.0, "centre_eV": -2.99, "lower_mark_eV": -6.6, "upper_mark_eV": -1.1}, "Co 3d": {"electrons_per_atom": 8.0, "centre_eV": -2.11, "lower_mark_eV": -3.7, "upper_mark_eV": -1.3}, "Ru 4d": {"electrons_per_atom": 7.6, "centre_eV": -2.94, "lower_mark_eV": -5.2, "upper_mark_eV": -1.3}, "Si 3p": {"electrons_per_atom": 2.9, "centre_eV": -4.51, "lower_mark_eV": -6.1, "upper_mark_eV": -1.8}}, "states_at_the_fermi_level_per_eV_per_atom": null, "mean_states_per_eV_per_atom_in_ranges_from_the_fermi_level": {"−1.5 to 0 eV": 0.58, "−0.3 to 0 eV": 0.023, "0 to 0.3 eV": 0.27, "0 to 1.5 eV": 0.64}, "shares_at_the_fermi_level_percent": {"Co 3d": 51, "Ru 4d": 33, "Sc 3d": 9, "Si 3p": 4, "the rest": 3}, "states_at_the_fermi_level_per_eV_per_atom_of_its_element": null}, "structure": {"cell": {"a": 5.945}, "sites": [["Sc", "4a", 0, 0, 0], ["Co", "4c", 0.25, 0.25, 0.25], ["Ru", "4d", 0.75, 0.75, 0.75], ["Si", "4b", 0.5, 0.5, 0.5]], "relaxed_in": "r²SCAN", "starting_structure": "a calculated one from the Open Quantum Materials Database"}, "ground_state": {"method": "r²SCAN", "program": "our DFT code", "energy_above_hull_meV_per_atom": 99, "magnetic_order": "none"}, "notes_on_the_results": {"notes": ["No value is given for the states at the Fermi level, since the states vary too steeply with energy there for an average to describe them.", "Within 1.5 eV of the Fermi level the density of states, per eV and atom and averaged over about 0.1 eV, is highest (1.68) at the lower end of that range. Within 1.5 eV of the Fermi level it is lowest (0.023) at −0.15 eV.", "The remaining notes are on the crystal's structure and ground state.", "The ground state's bands, in r²SCAN, touch or overlap only slightly, and that functional can close a real gap."]}, "run_times": {"this_property": ["Our DFT code, r²SCAN single point with density of states (4 atoms, 10×10×10 k-mesh, 19×19×19 k-mesh for the density of states): 20 s on 4 vCPUs (AMD EPYC)."]}}